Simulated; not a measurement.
{"formula": "Sr3Ir2O9", "space_group": "R-3c", "property": "refractive index and optical absorption", "method": {"name": "r²SCAN by independent particles, moved to HSE06's gap, without excitons, local fields, phonons or spin–orbit coupling", "program": "dft", "known_error": "We have no test on magnets, and in our tests on 54 other crystals with direct gaps over 1.2 eV, it missed the refractive index measured below the gap by 3% on average."}, "notes": ["Spin–orbit coupling, which is left out, may change the gap and this spectrum.", "The onsets share the error of HSE06's gap. In our one test on a magnet of a 4d or 5d metal HSE06's gap was about 2 eV wider than the measured one, and in 44 magnetic insulators of 3d metals it missed by 0.7 eV on average.", "The remaining notes are on the crystal's structure and ground state.", "With spin–orbit coupling a gap in r²SCAN is usually too narrow, so it needn't be nearer the real one than the gap without.", "The magnetic orders were compared without spin–orbit coupling, which is strong on Ir, and can change which is lowest.", "r²SCAN can choose the wrong magnetic order, or give one to a crystal that really has none."], "caution": "Some of these results are doubtful; see the notes after them.", "structure": {"cell": {"a": 9.658, "c": 13.531}, "sites": [["Sr", "18e", 0.3347, 0, 0.25], ["Ir", "12c", 0, 0, 0.1472], ["O", "18e", 0.8452, 0, 0.25], ["O", "36f", 0.0022, 0.1707, 0.416]], "relaxed_in": "r²SCAN", "starting_structure": "a calculated one from the Alexandria database"}, "values": {"refractive_index_at_long_wavelengths": 2.48, "electronic_permittivity": 6.16, "refractive_index_at_589_nm": 3.04, "refractive_index_at_589_nm_by_polarisation": {"across c": 2.91, "along c": 3.28}, "birefringence_at_long_wavelengths": 0.06, "birefringence_at_589_nm": 0.374, "abbe_number": null, "onset_of_direct_absorption_at_1_per_μm_eV": 2.25, "onset_above_band_gap_eV": 0.01, "onset_of_direct_absorption_at_10_per_μm_eV": 2.38, "direct_absorption_at_589_nm_per_μm": 0, "efficiency_of_an_ideal_solar_cell_0.5_μm_thick_by_direct_absorption_percent": 15.7}, "ground_state": {"method": "r²SCAN", "program": "dft", "energy_above_hull_meV_per_atom": 26, "magnetic_order": "antiferromagnetic"}, "notes_on_the_results": {"notes": ["Every transition is moved up by 1.18 eV, which makes the least direct gap 2.25 eV, as in HSE06. That is also its band gap, to within 0.02 eV.", "The transition across r²SCAN's least direct gap, at Γ, is weak: its Kane energy 2|p|²/m is 0.02 eV, as a mean over polarisations (0.01 across c and 0.02 along c). Several states lie at each end, and the Kane energy is summed over those at one end. The first transition at that point whose mean Kane energy is 1 eV or more lies 1.89 eV higher.", "The polarisations' onsets lie close together: their spread, from where one reaches 1 per μm to where all do, is 0.02 eV.", "Up to 9 eV, the mean ε₂, smoothed by 0.1 eV, has peaks of 12 at 2.6 eV, 6.1 at 4.1 eV, 2.5 at 5.5 eV and 7.0 at 7.6 eV.", "The mean index rises by 0.9040 from 656 to 486 nm, for an Abbe number of 2.3, which doesn't count, since the crystal absorbs at or near those wavelengths.", "Sunlight (AM1.5G) offers 9.9 mA/cm² above the band gap of 2.24 eV, of which a film 500 nm thick on a mirror, with no reflection at its front, absorbs 8.8. With only the radiative loss of a perfect absorber with that gap, a film's efficiency would be 15.7%. That is as uncertain as the absorption near the edge.", "The shift exceeds the gap that it corrects, so the strength of the absorption near the edge is uncertain. Where that absorption is strong, the index is uncertain too, even at long wavelengths. In a magnet one shift for all transitions is crude, and those within an ion's own shell, which colour many such crystals, are missing. If p, d or f levels of Ir form a band edge, spin–orbit coupling mixes them, which can brighten a weak or forbidden transition, though not one that parity forbids.", "The remaining notes are on the crystal's structure and ground state.", "The crystal lies 26 meV per atom above another structure of this formula, one from our own calculations in space group Cm.", "Without a U, the gap in r²SCAN of a compound with moments on an open d shell can be several times too narrow."]}, "run_times": {"this_property": ["HSE06 single point with band energies (28 atoms, 3×3×3 k-mesh, bands at 6 k-points, spin-polarised): 2.6 min on 16 vCPUs (AMD EPYC).", "r²SCAN single point with independent-particle optics (28 atoms, 108 k-points, 248 bands, k·p interpolation between the k-points, spin-polarised): 89 s on 16 vCPUs (AMD EPYC).", "r²SCAN single point with independent-particle optics (28 atoms, 108 k-points, 1 k-point for the optics, 86 empty bands, spin-polarised): 51 s on 16 vCPUs (AMD EPYC).", "Together these used 79 vCPU-minutes."]}}